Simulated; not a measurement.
{"formula": "KLi2MnBr6", "space_group": "P-1", "property": "relaxed structure and formation energy", "method": {"name": "r²SCAN+U+rVV10 (U = 1.7 eV on Mn)", "program": "dft", "known_error": "On oxides and halides with a U in our tests, it missed measured formation enthalpies by 0.03 eV per atom and volumes by 2% on average. Its competing phases and elements may have used any of our builds. Put on one zero, their energies agreed within 0.13 meV per atom in nine of ten, but about one magnetic run in fifty ended in another state."}, "notes": ["A learned potential took the relaxation's first steps, and DFT finished it. No distortion of lower symmetry was looked for, except any that an order of spins or orbitals brings, so the crystal may be unstable against one.", "The hull is built from a list of measured and predicted phases of these elements, in the same method. Most of those were relaxed by a learned potential and then loosely by DFT, which in a few left the potential's cell as it was.", "The energies of the metals with a U, and of O₂, F₂ and Cl₂, each have a shift that is fitted to measured formation enthalpies.", "A label such as Br1 counts that element's sites, in the structure's order.", "The formation energy is relative to bcc K, bcc Li, Mn's fitted energy and solid Br₂.", "Our list of phases has no other structure of this formula, so none was compared.", "Its gap is called direct or indirect in the zone of the magnetic cell, which is twice as large as the crystal's primitive cell and folds its bands.", "In our tests on five chlorides and bromides, the gap in r²SCAN with a U was up to 1.5 eV too narrow.", "r²SCAN+U+rVV10 can choose the wrong magnetic order, or give one to a crystal that really has none."], "caution": "Some of these results are doubtful; see the notes after them.", "structure": {"cell": {"a": 6.522, "b": 6.56, "c": 8.433, "alpha": 69.91, "beta": 66.49, "gamma": 63.19}, "sites": [["K", "1a", 0, 0, 0], ["Li", "2i", 0.1501, 0.1677, 0.4902], ["Mn", "1h", 0.5, 0.5, 0.5], ["Br", "2i", 0.1143, 0.4448, 0.6946], ["Br", "2i", 0.2515, 0.8873, 0.2948], ["Br", "2i", 0.4466, 0.7501, 0.6897]], "relaxed_in": "r²SCAN+U+rVV10 (U = 1.7 eV on Mn)", "before_relaxation": {"source": "a calculated one from the Alexandria database", "space_group": "P-1", "cell": {"a": 6.625, "b": 6.669, "c": 8.543, "alpha": 72.06, "beta": 67.66, "gamma": 64.25}, "sites": [["K", "1a", 0, 0, 0], ["Li", "2i", 0.1418, 0.1788, 0.4813], ["Mn", "1h", 0.5, 0.5, 0.5], ["Br", "2i", 0.1294, 0.4453, 0.6895], ["Br", "2i", 0.2438, 0.8786, 0.3021], ["Br", "2i", 0.4552, 0.7462, 0.6844]]}}, "values": {"formation_energy_eV_per_atom": -1.423, "energy_above_hull_meV_per_atom": 61, "band_gap_eV": 0.51, "gap_is_direct": false, "least_direct_gap_eV": 0.53, "density_g_per_cm3": 3.37, "volume_Å3_per_atom": 28.93, "magnetic_order": "antiferromagnetic", "kind_of_order_is_decided_in_this_method": false, "net_moment_μB_per_formula_unit": 0.0, "dimensions_of_bonding": 3, "is_polar": false, "nearest_neighbours_Å": {"Mn–Br": 2.49, "Li–Br": 2.58, "K–Br": 3.21}, "neighbours": {"K": "6 Br (2 at 3.21, 2 at 3.25 and 2 at 3.31 Å) [KBr₆ octahedron, angles 72 to 108°]", "Li": "6 Br at 2.58 to 2.95 Å [LiBr₆ octahedron, uneven bonds, angles 81 to 96°]", "Mn": "6 Br (2 at 2.49, 2 at 2.50 and 2 at 2.75 Å) [MnBr₆ octahedron, uneven bonds]", "Br1": "1 Mn at 2.50 Å, 2 Li at 2.71 and 2.79 Å and 1 K at 3.31 Å", "Br2": "2 Li at 2.58 and 2.63 Å, 1 Mn at 2.75 Å and 1 K at 3.21 Å", "Br3": "1 Mn at 2.49 Å, 2 Li at 2.65 and 2.95 Å and 1 K at 3.25 Å"}, "shortest_distances_of_other_pairs_Å": {"Li–Li": 3.48, "Li–Mn": 3.77, "K–Li": 3.87}, "lowest_mixture_of_other_formulas": [{"formula": "Li2MnBr4", "space_group": "Cmmm", "share_of_atoms": 0.35, "formation_energy_eV_per_atom": -1.532, "structure_is_from": "the Materials Project"}, {"formula": "KMnBr3", "space_group": "Pnma", "share_of_atoms": 0.25, "formation_energy_eV_per_atom": -1.572, "structure_is_from": "the Materials Project"}, {"formula": "KBr3", "space_group": "Pnma", "share_of_atoms": 0.2, "formation_energy_eV_per_atom": -1.036, "structure_is_by_analogy": true}, {"formula": "LiBr", "space_group": "Fm-3m", "share_of_atoms": 0.2, "formation_energy_eV_per_atom": -1.736, "structure_is_from": "the Materials Project"}], "energy_above_that_mixture_meV_per_atom": 61}, "notes_on_the_results": {"notes": ["The lowest orders that were compared lie within 1 meV per magnetic atom of each other, so in this method the crystal would order only below about 10 K, if at all, unless other pairs of spins couple more strongly.", "Through its 6 Br, Li shares edges with 3 Li and 3 Mn. Through its 6 Br, Mn shares edges with 6 Li. That count leaves out K.", "The magnetic order is undecided, since the lowest states are too close to rank with confidence.", "The gap depends on the order: in r²SCAN+U+rVV10 and on the same k-points, another state, with a net moment of 4.0 μB per formula unit, has a gap that is 0.13 eV narrower.", "Occupations of the d shells' natural orbitals, out of 1 for each spin, with U = 1.7 eV on Mn: Mn, majority 1.00 × 4, 0.72 and minority 0.22, 0.14, 0.05, 0.04 × 2.", "The electrons with a U may settle in several states, and this is the lowest that a search found in this cell."]}, "run_times": {"relaxation_and_ground_state": ["The learned potential PET-OMat, first guess at the structure, which DFT may not use (10 atoms): 8 s on 4 vCPUs (AMD EPYC).", "r²SCAN+U+rVV10 single point, 20 runs (spin-polarised): from 4 s (10 atoms, 48 k-points) to 53 s (10 atoms, 192 k-points) on 16 vCPUs, summing to 4.7 min.", "r²SCAN+U+rVV10 search for the lowest filling of the orbitals, 2 runs (spin-polarised, light settings): 38 s (10 atoms, 12 k-points) and 39 s (20 atoms, 6 k-points) on 4 vCPUs (Intel Xeon).", "r²SCAN+U+rVV10 relaxation (10 atoms, 80 k-points, spin-polarised, 7 steps): 23 s on 16 vCPUs (Intel Xeon).", "r²SCAN+U+rVV10 single point with band energies, 2 runs (20 atoms, 84 k-points, spin-polarised): 28 s (bands at 102 k-points) and 39 s (bands at 14 k-points) on 16 vCPUs.", "Together these used 1.8 vCPU-hours."]}}